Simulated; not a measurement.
{"formula": "NH4NaLi2(SO4)2", "space_group": "C2", "property": "effective masses", "method": {"name": "r²SCAN without spin–orbit coupling or phonons, as the bare bands' conductivity masses, averaged over each edge's carriers at 300 K", "program": "The DFT code and BoltzTraP2 26.3.1", "known_error": "We have no test on bands as narrow as its holes', whose masses depend strongly on the functional, and whose real carriers often hop as small polarons, while in our tests the electrons' masses of 12 semiconductors were 8% off HSE06's."}, "notes": ["A carrier's mass is the harmonic mean over directions.", "The distance to the next band is the least at one k-point, among the states within 0.1 eV of the edge.", "Values are capped at 50 mₑ. A heavier mass is only rough, and the interpolation's noise can make it far too light.", "Coordinates of k are in the reciprocal axes of the conventional cell.", "The remaining notes are on the crystal's structure and ground state.", "The gap in r²SCAN is typically 20 to 30% too narrow, by our tests."], "structure": {"cell": {"a": 27.674, "b": 4.963, "c": 8.232, "beta": 91.26}, "sites": [["Na", "2a", 0, 0, 0], ["Na", "4c", 0.1281, 0.9951, 0.1539], ["Li", "4c", 0.064, 0.4637, 0.847], ["Li", "4c", 0.1194, 0.4604, 0.5213], ["Li", "4c", 0.1898, 0.95, 0.4959], ["N", "2b", 0, 0.027, 0.5], ["N", "4c", 0.2128, 0.4718, 0.8457], ["H", "4c", 0.0146, 0.9125, 0.5923], ["H", "4c", 0.0266, 0.1468, 0.4519], ["H", "4c", 0.1883, 0.6265, 0.8285], ["H", "4c", 0.2087, 0.3246, 0.7599], ["H", "4c", 0.2071, 0.3931, 0.9602], ["H", "4c", 0.2471, 0.5502, 0.8391], ["S", "4c", 0.0509, 0.4672, 0.2033], ["S", "4c", 0.1127, 0.9579, 0.7461], ["S", "4c", 0.2072, 0.4568, 0.3123], ["O", "4c", 0.0006, 0.3672, 0.1949], ["O", "4c", 0.0524, 0.7635, 0.1925], ["O", "4c", 0.065, 0.841, 0.7832], ["O", "4c", 0.0731, 0.3727, 0.359], ["O", "4c", 0.0779, 0.3476, 0.0667], ["O", "4c", 0.1074, 0.2518, 0.7159], ["O", "4c", 0.1312, 0.8292, 0.5961], ["O", "4c", 0.1473, 0.9106, 0.8817], ["O", "4c", 0.1813, 0.327, 0.4482], ["O", "4c", 0.1897, 0.7374, 0.2942], ["O", "4c", 0.1972, 0.3002, 0.1619], ["O", "4c", 0.2404, 0.956, 0.6531]], "relaxed_in": "r²SCAN", "starting_structure": "a measured one from the Crystallography Open Database"}, "values": {"electron_mass_mₑ": 0.61, "electron_masses_by_direction_mₑ": {"at 13° from the normal to the ab plane": 0.58, "along b": 0.6, "at 13° from a": 0.65}, "electron_density_of_states_mass_mₑ": 0.6, "effective_density_of_conduction_states_at_300_K_per_cm3": 1.2e+19, "conduction_bottom_at": "Γ", "distance_to_the_next_conduction_band_eV": 0.55, "hole_mass_mₑ": 15, "hole_masses_by_direction_mₑ": {"along b": 5.1, "at 6° from the normal to the ab plane": "over 50", "at 6° from a": "over 50"}, "hole_density_of_states_mass_mₑ": 14, "effective_density_of_valence_states_at_300_K_per_cm3": 1.3e+21, "valence_top_at": "zone-boundary point k = (0.5, 0.5, 0)", "distance_to_the_next_valence_band_eV": 0.01}, "ground_state": {"method": "r²SCAN", "program": "dft", "energy_above_hull_meV_per_atom": 0, "magnetic_order": "none"}, "notes_on_the_results": {"notes": ["Holes, whose edge lies at the zone-boundary point k = (0.5, 0.5, 0): 5.06 mₑ along b, 310 at 6° from the normal to the ab plane and 1200 at 6° from a, with a harmonic mean of 14.9. Their density-of-states mass, with all bands and valleys, is 13.9 mₑ. At the edge's own wavevector, the next band lies 0.01 eV lower. Among the states within 0.1 eV of the edge, that vertical distance is no smaller."]}, "run_times": {"this_property": ["r²SCAN single point with band energies, 6 runs (54 atoms, 25 k-points): from 15 s (bands at 1 k-point) to 3.4 min (bands at 320 k-points) on 16 vCPUs (AMD EPYC), summing to 9.3 min.", "BoltzTraP2, band interpolation and Boltzmann transport (54 atoms, 13 bands, 370 irreducible k-points): 6 s on 4 vCPUs (AMD EPYC).", "Together these used 2.5 vCPU-hours."]}}